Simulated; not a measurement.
{"formula": "CeOs4As12", "space_group": "Im-3", "property": "electric field gradients and quadrupole couplings", "method": {"name": "r²SCAN", "program": "dft", "known_error": "These runs use the DFT code's usual PAW data, as the ground state did."}, "notes": ["The gradients are for atoms at rest. Vzz is the tensor's principal value of largest size. A coupling is the size of eQVzz/h, for the isotope's tabulated quadrupole moment Q (Stone, IAEA, INDC(NDS)-0833, 2021).", "Spin–orbit coupling is left out, which can move the gradients at and beside Ce and Os. In our tests it moved some heavy elements' by next to nothing, and Bi's in Bi₂Se₃ by over half.", "We haven't compared a gradient at Os with measurement, so the known error doesn't cover it.", "The gradients are those of the magnetic state, whose order, uneven filling of the orbitals or slight distortion can give a site a gradient or an asymmetry that the structure's symmetry forbids. Where it makes a site's atoms differ, the largest is given. An NQR line leaves out the hyperfine field of that order, which would split it.", "The remaining notes are on the crystal's structure and ground state.", "r²SCAN leaves the 4f electron of trivalent Ce at the Fermi level, which can make an insulator a metal. A partly filled 4f shell has several states in r²SCAN, and a calculation can end in one that is up to 0.1 eV per atom above the lowest.", "r²SCAN can give a metal moments that are too large, or that the real one lacks, and can choose the wrong order."], "caution": "Some of these results are doubtful; see the notes after them.", "values": {"sites": {"Ce": {"Vzz_1e21_V_per_m2": 0.0}, "Os": {"Vzz_1e21_V_per_m2": 15.2, "asymmetry": 0.0, "Vzz_axis": "along ⟨111⟩", "isotope": "189Os", "quadrupole_coupling_size_MHz": 316, "highest_NQR_line_MHz": 158}, "As": {"Vzz_1e21_V_per_m2": -14.8, "asymmetry": 0.44, "isotope": "75As", "quadrupole_coupling_size_MHz": 111, "highest_NQR_line_MHz": 57.5}}}, "structure": {"cell": {"a": 8.557}, "sites": [["Ce", "2a", 0, 0, 0], ["Os", "8c", 0.25, 0.25, 0.25], ["As", "24g", 0, 0.1488, 0.3476]], "relaxed_in": "r²SCAN", "starting_structure": "a calculated one from the Materials Project"}, "ground_state": {"method": "r²SCAN", "program": "dft", "energy_above_hull_meV_per_atom": 0, "magnetic_order": "antiferromagnetic"}, "notes_on_the_results": {"notes": ["Among the atoms of Os, Vzz lies along 4 different directions.", "By Löwdin's projections in the DFT code, Os's d orbitals hold 7.19 electrons, and dxy + dx²−y² − (dxz + dyz)/2 − dz² is +0.06, with z along the axis of Vzz. These counts move charge from anions to cations, so they compare only between sites with like neighbours, and to about 0.03 electron. A positive imbalance makes Vzz more positive, but uneven p orbitals, which aren't counted, often outweigh it.", "At As, a coarser mesh of k-points may change the gradient by up to a quarter, or by 0.04 × 10²¹ V/m² where it is small."]}, "run_times": {"this_property": ["r²SCAN single point with electric field gradients (34 atoms, 250 k-points, spin-polarised): 3.7 min on 16 vCPUs (Intel Xeon).", "r²SCAN single point with electric field gradients on a coarser k-mesh as a check (34 atoms, 5×5×5 k-mesh, spin-polarised): 65 s on 16 vCPUs (Intel Xeon).", "r²SCAN single point (34 atoms, 128 k-points, spin-polarised): 2.1 min on 16 vCPUs (AMD EPYC).", "Together these used 1.8 vCPU-hours."]}}